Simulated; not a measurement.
{"material": "amorphous SiO₂/largely crystalline HfO₂ with an oxide layer of 75% Ca and 25% Sn", "family": "dipole layers between amorphous silica and largely crystalline hafnia", "design": {"dopant": "Sn", "codopant": "Ca", "share": 75}, "added_cations_1e14_per_cm2": {"Ca": 5.44, "Sn": 1.81}, "method": "Learned potentials made this structure. NEP89 quenched the two films, and PET-MAD relaxed them, and then, with every mass set to 25 u, melted the middle of the stack at 5000 K, held it at 3200 K for 4.5 ps, cooled it to 1400 K in 9 ps and then to 100 K, and relaxed it. r²SCAN at 500 eV (PAW, Γ point, dipole correction) then relaxed it for up to 12 steps, towards 0.12 eV/Å. Atoms tagged 0 stayed where the potentials put them, and those tagged 2 moved as one body. The undoped stacks' and crystalline oxides' values were calculated beforehand in the DFT code, with the same PAW files. A threshold shift is the vacuum step of a blank, which is the same stack with a layer of HfO₂, less this stack's.", "check_against_measurements": "This method missed its check: for six elements, differences between mean shifts were 0.32 V off, where 0.25 was allowed and predicting no change gives 0.44. That supports a large change's direction, and not its size. The other quantities are unchecked. No measured shift was compared for Ca. No measured shift was compared for Sn.", "limits": "There is no silicon channel, gate metal or fixed charge, and the layer was put at the interface by hand. The potentials have no explicit long-range electrostatics. PET-MAD's energies favour large dipoles more than r²SCAN's do, so it probably exaggerates differences between layers. The slab's free faces can set its gap. The melt's height is fixed by an assumed volume for each oxide, which the added thickness mostly repeats.", "note": "This is one small glass. Its step scatters from glass to glass by 0.6 to 1.2 V, depending on the layer, so only the mean of many is a prediction. A state's shares are as the DFT code divides it among the atoms, and another division would give other shares.", "zero_of_the_shifts": "The blank only adds HfO₂ to HfO₂, which should shift nothing, yet its vacuum step lies 0.26 ± 0.05 V from that of the stack with no layer, for an unknown cause. So the zero of these shifts is unsure by about that much, and those from the blank were mostly more negative than the measured ones.", "threshold_shift_of_all_cells_V": {"mean": -0.666, "standard_error": 0.08, "cells": 123, "mean_from_the_stack_with_no_layer": -0.394}, "r2SCAN": {"vacuum_step_hafnia_less_silica_eV": 0.383, "slab_gap_eV": 2.919, "highest_filled_state_shares": {"Si": 0.0, "O": 0.95, "Hf": 0.05, "Ca": 0.0, "Sn": 0.0}, "lowest_empty_state_shares": {"Si": 0.08, "O": 0.61, "Hf": 0.04, "Ca": 0.04, "Sn": 0.23}, "threshold_shift_V": -2.178, "largest_force_left_eV_per_angstrom": 0.074, "dopants": {"Ca": {"effective_coordination_number": 4.79, "oxygen_bond_angstrom": 2.331, "share_of_its_oxygens_on_Si": 0.62, "share_of_its_oxygens_on_Hf": 0.46}, "Sn": {"effective_coordination_number": 4.38, "oxygen_bond_angstrom": 1.977, "share_of_its_oxygens_on_Si": 0.67, "share_of_its_oxygens_on_Hf": 0.33}}, "Si_O_Si_bridges": 40, "oxygens_on_one_Si": 16, "O_O_bonds": 0}, "structure_from_the_learned_potentials": {"cell_angstrom": [10.5, 10.5, 29.0], "elements": "Si O O Si O O Si O O O O O O O O O O O Si Si O Si O O O O Si Si O O Si O O Si Si O Si O Si Si O O O O Si Si O O O O O O O Si Si O O O Si Si Si O O Si O O O Si O O O Si O O O O Hf O O O O Hf O O O O Hf O O O O O O Hf O Hf O O Hf O O O O Hf Hf Hf Hf Hf O Hf Hf Hf Hf O Hf Hf Hf O Hf O O O O Hf O Hf O O O O O O O O O O Hf O O Hf O Hf O O Ca O Sn Ca Sn O O Ca Ca Ca O Ca O O O O O O", "tags": "001001101000110110010000100110111011001001111000011011011100100101110101111211211112112222121222212212221121211121221122111221112212122211222112111111111111111111", "positions_angstrom": [[9.808, 4.388, 6.205], [6.827, 3.411, 7.999], [10.471, 9.123, 10.963], [0.954, 9.727, 6.652], [6.502, 7.398, 5.656], [5.123, 6.63, 9.921], [2.968, 4.527, 9.422], [2.878, 5.903, 8.561], [8.47, 7.748, 9.97], [0.759, 0.532, 5.666], [5.803, 4.938, 6.208], [9.678, 7.114, 7.66], [7.576, 6.085, 11.565], [6.382, 0.859, 12.283], [9.866, 4.404, 7.82], [3.238, 8.462, 9.361], [2.97, 5.282, 13.803], [4.779, 7.23, 7.493], [6.358, 0.833, 6.64], [10.404, 2.044, 13.343], [8.28, 4.0, 5.81], [10.03, 7.358, 6.097], [0.396, 3.266, 5.712], [7.738, 0.859, 7.539], [6.294, 4.301, 10.444], [0.888, 8.255, 5.971], [6.811, 3.658, 6.402], [9.601, 10.401, 11.287], [4.919, 10.038, 10.663], [4.859, 0.7, 7.356], [10.323, 4.204, 9.348], [8.911, 6.778, 14.86], [6.127, 3.39, 16.307], [3.263, 0.778, 7.791], [5.793, 3.316, 9.242], [3.165, 4.598, 11.042], [3.914, 7.117, 8.836], [10.159, 9.804, 7.674], [7.097, 10.322, 13.352], [6.037, 6.415, 6.851], [4.265, 3.652, 8.818], [10.035, 6.901, 12.246], [6.002, 1.867, 9.96], [1.489, 3.842, 9.31], [6.012, 5.82, 11.033], [0.844, 1.93, 6.517], [7.196, 6.24, 8.01], [6.655, 10.052, 5.659], [10.175, 5.834, 5.53], [3.988, 1.885, 11.733], [9.923, 5.624, 10.069], [2.39, 1.992, 7.08], [2.432, 9.76, 11.594], [5.192, 1.059, 11.198], [7.415, 8.677, 6.053], [8.533, 10.233, 12.514], [0.048, 1.066, 11.975], [3.006, 0.669, 9.404], [9.21, 0.554, 8.186], [8.287, 7.394, 8.428], [3.415, 5.664, 12.34], [6.299, 2.237, 5.796], [8.869, 8.301, 5.409], [3.363, 9.776, 10.305], [10.222, 1.77, 7.717], [9.676, 3.102, 10.255], [6.682, 8.753, 13.534], [6.116, 4.96, 16.725], [7.6, 8.695, 7.696], [8.984, 0.446, 9.845], [2.43, 9.941, 7.32], [9.048, 6.628, 10.997], [8.01, 0.186, 17.934], [0.874, 8.334, 18.983], [6.357, 5.267, 19.985], [6.329, 9.001, 23.58], [7.939, 1.517, 19.496], [6.294, 2.563, 19.224], [2.831, 9.004, 23.582], [10.266, 8.975, 16.389], [8.369, 8.248, 18.565], [0.194, 6.801, 16.05], [7.476, 5.309, 17.556], [4.575, 6.599, 21.577], [9.739, 5.486, 19.981], [5.074, 0.467, 17.668], [4.574, 2.601, 23.154], [9.827, 6.562, 23.538], [1.077, 9.323, 21.768], [2.827, 3.749, 23.591], [1.89, 6.614, 17.13], [6.325, 1.308, 23.524], [6.852, 0.582, 14.755], [2.828, 10.438, 22.048], [1.07, 1.353, 21.568], [6.329, 10.439, 22.051], [4.573, 1.348, 21.568], [0.375, 1.208, 14.662], [9.829, 10.443, 22.054], [9.829, 9.006, 23.586], [0.294, 4.892, 15.44], [4.578, 9.321, 21.762], [8.078, 1.352, 21.572], [4.579, 7.855, 23.158], [1.023, 2.07, 19.261], [9.821, 9.572, 18.357], [1.075, 2.601, 23.158], [5.486, 1.526, 15.965], [6.322, 3.75, 23.581], [1.044, 5.911, 19.011], [7.994, 6.365, 19.316], [1.147, 10.058, 15.529], [8.08, 7.855, 23.159], [4.059, 8.063, 18.461], [6.326, 5.189, 22.057], [2.826, 5.19, 22.064], [4.705, 6.345, 19.444], [9.488, 2.556, 18.885], [1.078, 7.857, 23.163], [9.825, 1.31, 23.529], [4.81, 5.468, 17.566], [2.772, 9.383, 16.395], [3.033, 10.49, 19.886], [9.827, 5.192, 22.065], [8.081, 6.601, 21.576], [2.516, 9.296, 18.42], [1.014, 0.485, 17.824], [6.286, 0.031, 19.962], [8.078, 4.075, 21.771], [8.082, 9.324, 21.766], [2.855, 5.605, 19.9], [2.828, 6.562, 23.534], [6.288, 7.667, 19.502], [2.823, 1.308, 23.519], [1.077, 4.076, 21.776], [6.331, 6.559, 23.529], [6.469, 9.266, 18.313], [9.846, 6.282, 17.685], [4.573, 4.072, 21.766], [8.076, 2.603, 23.158], [9.825, 3.752, 23.59], [4.625, 1.5, 19.457], [2.967, 2.5, 19.186], [1.073, 6.604, 21.58], [9.813, 4.93, 13.501], [6.012, 5.915, 15.352], [1.212, 8.236, 12.219], [2.292, 3.562, 14.971], [7.148, 7.533, 15.046], [1.166, 8.579, 14.16], [5.068, 5.834, 12.335], [7.922, 2.549, 11.358], [3.931, 7.229, 16.257], [1.942, 2.23, 11.182], [1.023, 3.183, 13.072], [9.47, 4.053, 17.238], [3.787, 1.859, 15.274], [6.172, 8.468, 16.461], [8.967, 2.773, 13.353], [0.987, 3.984, 18.422], [2.625, 6.97, 11.778], [9.802, 0.224, 19.971]]}, "structure_after_r2SCAN": {"cell_angstrom": [10.5, 10.5, 29.0], "elements": "Si O O Si O O Si O O O O O O O O O O O Si Si O Si O O O O Si Si O O Si O O Si Si O Si O Si Si O O O O Si Si O O O O O O O Si Si O O O Si Si Si O O Si O O O Si O O O Si O O O O Hf O O O O Hf O O O O Hf O O O O O O Hf O Hf O O Hf O O O O Hf Hf Hf Hf Hf O Hf Hf Hf Hf O Hf Hf Hf O Hf O O O O Hf O Hf O O O O O O O O O O Hf O O Hf O Hf O O Ca O Sn Ca Sn O O Ca Ca Ca O Ca O O O O O O", "tags": "001001101000110110010000100110111011001001111000011011011100100101110101111211211112112222121222212212221121211121221122111221112212122211222112111111111111111111", "positions_angstrom": [[9.808, 4.388, 6.205], [6.827, 3.411, 7.999], [10.644, 9.118, 10.787], [0.954, 9.727, 6.652], [6.502, 7.398, 5.656], [5.132, 6.621, 9.898], [2.973, 4.528, 9.428], [2.878, 5.903, 8.561], [8.483, 7.773, 9.958], [0.759, 0.532, 5.666], [5.803, 4.938, 6.208], [9.678, 7.114, 7.66], [7.614, 6.054, 11.493], [6.636, 0.607, 12.009], [9.866, 4.404, 7.82], [3.192, 8.445, 9.326], [3.075, 5.318, 13.817], [4.779, 7.23, 7.493], [6.358, 0.833, 6.64], [10.541, 1.972, 13.244], [8.28, 4.0, 5.81], [10.03, 7.358, 6.097], [0.396, 3.266, 5.712], [7.738, 0.859, 7.539], [6.278, 4.278, 10.443], [0.888, 8.255, 5.971], [6.811, 3.658, 6.402], [9.749, 10.362, 11.201], [4.982, 9.954, 10.477], [4.859, 0.7, 7.356], [10.334, 4.208, 9.345], [9.057, 6.584, 14.645], [6.246, 3.141, 15.974], [3.263, 0.778, 7.791], [5.796, 3.304, 9.238], [3.227, 4.536, 11.047], [3.914, 7.117, 8.836], [10.159, 9.804, 7.674], [7.259, 10.099, 13.164], [6.037, 6.415, 6.851], [4.265, 3.652, 8.818], [10.081, 6.94, 12.168], [6.053, 1.833, 9.872], [1.495, 3.841, 9.329], [6.04, 5.813, 11.002], [0.844, 1.93, 6.517], [7.196, 6.24, 8.01], [6.655, 10.052, 5.659], [10.175, 5.834, 5.53], [4.215, 1.747, 11.762], [9.967, 5.649, 10.031], [2.39, 1.992, 7.08], [2.563, 9.725, 11.614], [5.349, 0.922, 11.086], [7.415, 8.677, 6.053], [8.776, 10.089, 12.483], [0.185, 1.053, 11.834], [3.017, 0.666, 9.403], [9.21, 0.554, 8.186], [8.287, 7.394, 8.428], [3.467, 5.645, 12.323], [6.299, 2.237, 5.796], [8.869, 8.301, 5.409], [3.396, 9.75, 10.267], [10.222, 1.77, 7.717], [9.626, 3.137, 10.236], [6.862, 8.525, 13.259], [6.272, 4.707, 16.402], [7.6, 8.695, 7.696], [9.01, 0.424, 9.825], [2.43, 9.941, 7.32], [9.078, 6.64, 10.958], [8.179, -0.088, 17.647], [1.071, 8.078, 18.68], [6.534, 4.993, 19.657], [6.51, 8.747, 23.259], [8.096, 1.275, 19.168], [6.442, 2.285, 18.839], [3.011, 8.75, 23.261], [10.392, 8.808, 16.148], [8.527, 8.013, 18.351], [0.362, 6.673, 15.802], [7.63, 5.082, 17.218], [4.756, 6.345, 21.257], [9.908, 5.189, 19.658], [5.174, 0.18, 17.39], [4.754, 2.347, 22.833], [10.008, 6.308, 23.218], [1.258, 9.069, 21.448], [3.008, 3.495, 23.271], [2.054, 6.331, 16.827], [6.505, 1.054, 23.204], [6.861, 0.359, 14.521], [3.008, 10.184, 21.728], [1.25, 1.099, 21.248], [6.51, 10.185, 21.731], [4.754, 1.094, 21.248], [0.484, 1.085, 14.517], [10.009, 10.189, 21.734], [10.01, 8.752, 23.266], [0.404, 4.748, 15.196], [4.759, 9.067, 21.442], [8.258, 1.098, 21.252], [4.76, 7.601, 22.838], [1.144, 1.808, 18.968], [9.985, 9.29, 18.106], [1.255, 2.347, 22.838], [5.506, 1.306, 15.733], [6.503, 3.496, 23.261], [1.217, 5.647, 18.714], [8.165, 6.106, 19.023], [1.311, 9.984, 15.437], [8.261, 7.601, 22.838], [4.227, 7.764, 18.151], [6.506, 4.935, 21.737], [3.007, 4.936, 21.744], [4.875, 6.059, 19.127], [9.632, 2.311, 18.516], [1.259, 7.603, 22.843], [10.006, 1.056, 23.209], [4.956, 5.198, 17.227], [2.938, 9.125, 16.121], [3.226, 10.22, 19.587], [10.008, 4.938, 21.744], [8.261, 6.347, 21.256], [2.734, 9.016, 18.136], [1.188, 0.245, 17.492], [6.454, -0.214, 19.649], [8.259, 3.821, 21.451], [8.262, 9.07, 21.446], [3.026, 5.331, 19.584], [3.008, 6.308, 23.214], [6.446, 7.39, 19.196], [3.004, 1.054, 23.199], [1.257, 3.822, 21.456], [6.511, 6.305, 23.209], [6.631, 9.008, 18.04], [10.001, 6.107, 17.419], [4.753, 3.818, 21.446], [8.256, 2.349, 22.838], [10.005, 3.498, 23.27], [4.768, 1.248, 19.164], [3.094, 2.211, 18.857], [1.254, 6.35, 21.26], [9.965, 4.827, 13.285], [6.186, 5.648, 15.018], [1.277, 8.206, 12.139], [2.397, 3.544, 15.022], [7.284, 7.29, 14.784], [1.277, 8.415, 14.064], [5.109, 5.854, 12.306], [7.952, 2.503, 11.368], [4.05, 6.951, 15.904], [2.182, 2.182, 11.229], [1.171, 3.111, 13.001], [9.615, 3.868, 16.933], [3.761, 1.674, 15.155], [6.302, 8.21, 16.181], [9.098, 2.689, 13.272], [1.153, 3.731, 18.07], [2.646, 6.889, 11.682], [10.036, 0.045, 19.645]]}, "run_times": ["melt and quench of 2 cells with the learned potential PET-MAD, 64 runs (162 atoms): 1,901 to 6,134 s each on 4 vCPUs (AMD EPYC, Intel Xeon).", "r²SCAN relaxation, 128 runs (162 atoms): 123 to 1,045 s each on 16 vCPUs (AMD EPYC, Intel Xeon).", "HSE06 single point, 4 runs (162 atoms): 644 to 1,051 s each on 16 vCPUs (Intel Xeon)."]}